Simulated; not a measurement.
{"formula": "VW5Al2", "space_group": "P-4m2", "property": "Bader charges", "method": {"name": "r²SCAN, with Bader's analysis of the density", "program": "our DFT code", "known_error": "In our tests on over 100 crystals, our DFT code's and VASP's mean charges of an element differed by 0.01 e in the median, and by about 0.3 e at most, in perchlorates, where our DFT code's match a calculation with all the electrons."}, "notes": ["Sites are numbered by element in the order of the structure's list, and are given only where an element's atoms differ by 0.05 e or more.", "A Bader charge is not an oxidation state: in a salt it's usually smaller, and in an alloy it also counts how the atoms share the space.", "Our own script averages the atoms' charges, and gives any maximum of the density on a bond between two like atoms of a non-metal or metalloid to those atoms.", "Electrons between the atoms, as in an electride, count as an atom's unless the density has a maximum there.", "The values leave out spin–orbit coupling."], "values": {"mean_charges_e": {"V": 0.81, "W": -0.78, "Al": 1.55}, "charges_of_unlike_sites_e": {"W1": -0.88, "W2": -0.76}, "mean_basin_volumes_Å3": {"V": 10.6, "W": 19.2, "Al": 6.8}}, "structure": {"cell": {"a": 4.97, "c": 4.877}, "sites": [["V", "1a", 0, 0, 0], ["W", "1d", 0, 0, 0.5], ["W", "4k", 0.2495, 0.5, 0.2526], ["Al", "2g", 0, 0.5, 0.7568]], "relaxed_in": "r²SCAN", "starting_structure": "a calculated one from the Open Quantum Materials Database"}, "ground_state": {"method": "r²SCAN", "program": "our DFT code", "energy_above_hull_meV_per_atom": 0, "magnetic_order": "none"}, "run_times": {"this_property": ["Our DFT code, r²SCAN single point with Bader charges (8 atoms, 686 k-points): 56 s on 4 vCPUs (AMD EPYC)."]}}